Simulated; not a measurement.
{"formula": "NaSr2InBr6", "space_group": "R3", "property": "refractive index and optical absorption", "method": {"name": "r²SCAN+rVV10 by independent particles, moved to HSE06's gap, without excitons, local fields, phonons or spin–orbit coupling", "program": "dft", "known_error": "In our tests on 54 crystals with direct gaps over 1.2 eV, it missed the refractive index measured below the gap by 3% on average, while Abbe numbers were about a quarter too high, and absorption near the edge was often only half the measured."}, "notes": ["The onsets rest on HSE06's gap, which is too narrow in such halides, and leave out excitons, which lower a real edge and so take back part of that error. In our tests on five, that gap lay from 1.5 eV under the measured edge of absorption to 0.3 above it.", "Coordinates of k are in the reciprocal axes of the conventional cell.", "The remaining notes are on the crystal's structure and ground state.", "The gap of a halide in r²SCAN+rVV10 is typically 25 to 35% too narrow, by our tests."], "values": {"refractive_index_at_long_wavelengths": 1.81, "electronic_permittivity": 3.28, "refractive_index_at_589_nm": 1.86, "refractive_index_at_589_nm_by_polarisation": {"across c": 1.87, "along c": 1.85}, "birefringence_at_long_wavelengths": 0.021, "birefringence_at_589_nm": 0.021, "abbe_number": 21, "onset_of_direct_absorption_at_1_per_μm_eV": 4.12, "onset_above_band_gap_eV": 0.01, "onset_of_direct_absorption_at_10_per_μm_eV": 4.52, "direct_absorption_at_589_nm_per_μm": 0, "efficiency_of_an_ideal_solar_cell_0.5_μm_thick_by_direct_absorption_percent": 0.0}, "structure": {"cell": {"a": 7.782, "c": 20.381}, "sites": [["Na", "3a", 0, 0, 0], ["Sr", "3a", 0, 0, 0.2005], ["Sr", "3a", 0, 0, 0.6912], ["In", "3a", 0, 0, 0.4864], ["Br", "9b", 0.016, 0.354, 0.2677], ["Br", "9b", 0.0634, 0.7036, 0.7659]], "relaxed_in": "r²SCAN+rVV10", "starting_structure": "a calculated one from the Alexandria database"}, "ground_state": {"method": "r²SCAN+rVV10", "program": "dft", "energy_above_hull_meV_per_atom": 67, "magnetic_order": "none"}, "notes_on_the_results": {"notes": ["Every transition is moved up by 0.54 eV, which makes the least direct gap 4.10 eV, as in HSE06. That is also its band gap.", "The transition across r²SCAN+rVV10's least direct gap, at the zone-boundary point k = (0, 0, 1.5), is allowed: its Kane energy 2|p|²/m is 1.13 eV, as a mean over polarisations (0.00 across c and 3.4 along c).", "Some polarisation reaches 1 per μm at 4.10 eV, and at 4.45 eV all of them do, a spread of 0.35 eV. By axis, it is first reached at 4.45 eV across c and 4.10 eV along c.", "Up to 11 eV, the mean ε₂, smoothed by 0.1 eV, has peaks of 2.9 at 5.2 eV, 3.9 at 6.4 eV, 4.6 at 7.7 eV and 3.3 at 9.1 eV."]}, "run_times": {"this_property": ["HSE06 single point with band energies (10 atoms, 16 k-points, bands at 2 k-points): 30 s on 16 vCPUs (Intel Xeon).", "r²SCAN+rVV10 single point with independent-particle optics (10 atoms, 4×4×4 k-mesh, 113 bands, k·p interpolation between the k-points): 73 s on 4 vCPUs (Intel Xeon).", "r²SCAN+rVV10 single point with independent-particle optics (10 atoms, 4×4×4 k-mesh, 1 k-point for the optics, 39 empty bands): 78 s on 4 vCPUs (Intel Xeon).", "Together these used 18 vCPU-minutes."]}}